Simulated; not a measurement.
{"material": "amorphous SiO₂/largely crystalline HfO₂ with an oxide layer of 75% Dy and 25% Lu", "family": "dipole layers between amorphous silica and largely crystalline hafnia", "design": {"dopant": "Dy", "codopant": "Lu", "share": 25}, "added_cations_1e14_per_cm2": {"Dy": 5.44, "Lu": 1.81}, "method": "Learned potentials made this structure. NEP89 quenched the two films, and PET-MAD relaxed them, and then, with every mass set to 25 u, melted the middle of the stack at 5000 K, held it at 3200 K for 4.5 ps, cooled it to 1400 K in 9 ps and then to 100 K, and relaxed it. r²SCAN in our DFT code at 500 eV (PAW, Γ point, dipole correction) then relaxed it for up to 12 steps, towards 0.12 eV/Å. Atoms tagged 0 stayed where the potentials put them, and those tagged 2 moved as one body. The undoped stacks' and crystalline oxides' values were calculated beforehand in our DFT code, with the same PAW files. A threshold shift is the vacuum step of a blank, which is the same stack with a layer of HfO₂, less this stack's. The learned potential is poor for open 4f shells, so it melted Y in place of Dy, and only the DFT relaxation tells the two apart. There Dy is trivalent, with its 4f electrons held in the core, so their levels are left out of the gap.", "check_against_measurements": "This method missed its check: for six elements, differences between mean shifts were 0.32 V off, where 0.25 was allowed and predicting no change gives 0.44. That supports a large change's direction, and not its size. The other quantities are unchecked. Measured with Dy alone, in other stacks: about −0.25 V from a 1 nm cap, of which an unknown share reached the interface (Van Elshocht et al., Journal of Vacuum Science and Technology B 27, 209, 2009). No measured shift was compared for Lu.", "limits": "There is no silicon channel, gate metal or fixed charge, and the layer was put at the interface by hand. The potentials have no explicit long-range electrostatics. PET-MAD's energies favour large dipoles more than r²SCAN's do, so it probably exaggerates differences between layers. The slab's free faces can set its gap. The melt's height is fixed by an assumed volume for each oxide, which the added thickness mostly repeats.", "note": "This is one small glass. Its step scatters from glass to glass by 0.6 to 1.2 V, depending on the layer, so only the mean of many is a prediction. A state's shares are as our DFT code divides it among the atoms, and another division would give other shares.", "caution": "Some of these results are doubtful; see the notes after them.", "zero_of_the_shifts": "The blank only adds HfO₂ to HfO₂, which should shift nothing, yet its vacuum step lies 0.26 ± 0.05 V from that of the stack with no layer, for an unknown cause. So the zero of these shifts is unsure by about that much, and those from the blank were mostly more negative than the measured ones.", "threshold_shift_of_all_cells_V": {"mean": -0.38, "standard_error": 0.07, "cells": 128, "mean_from_the_stack_with_no_layer": -0.116}, "r2SCAN": {"vacuum_step_hafnia_less_silica_eV": -1.636, "slab_gap_eV": 4.177, "highest_filled_state_shares": {"O": 0.93, "Si": 0.02, "Hf": 0.01, "Dy": 0.0, "Lu": 0.03}, "lowest_empty_state_shares": {"O": 0.39, "Si": 0.0, "Hf": 0.6, "Dy": 0.0, "Lu": 0.0}, "threshold_shift_V": 0.116, "largest_force_left_eV_per_angstrom": 0.051, "dopants": {"Dy": {"effective_coordination_number": 5.0, "oxygen_bond_angstrom": 2.252, "share_of_its_oxygens_on_Si": 0.42, "share_of_its_oxygens_on_Hf": 0.62}, "Lu": {"effective_coordination_number": 5.2, "oxygen_bond_angstrom": 2.205, "share_of_its_oxygens_on_Si": 0.73, "share_of_its_oxygens_on_Hf": 0.27}}, "Si_O_Si_bridges": 41, "oxygens_on_one_Si": 14, "O_O_bonds": 0}, "structure_from_the_learned_potentials": {"cell_angstrom": [10.5, 10.5, 29.0], "elements": "O Si O Si O O O Si O O Si Si O O Si Si O Si O Si O O O O O O Si O O Si Si O Si O O O O O O O O O Si O Si Si Si Si O O O O O O O O Si Si O O O O Si Si O O Si O O O O Si O O Hf O Hf O O O O O O O Hf Hf O Hf O O O O O O O O O O O Hf O Hf O O O Hf Hf O Hf O Hf O O O O Hf O O O O O Hf Hf Hf O Hf O Hf O O O O O Hf Hf O Hf Hf Hf O Hf O Hf O O Dy O Lu O O Dy Lu O O O O Dy O O O Dy O Dy Dy", "tags": "10011010111001110001011000111001110010000001100101111000100010110011111012112111111111122212211122222221211122212221212122211111222121122221112211111111111111111111", "positions_angstrom": [[7.319, 10.433, 10.527], [8.084, 5.656, 6.535], [2.458, 1.23, 7.731], [1.342, 2.166, 11.01], [4.316, 6.24, 9.85], [4.621, 7.228, 5.44], [2.258, 2.872, 9.865], [8.967, 0.831, 7.119], [4.082, 7.345, 12.239], [5.882, 8.236, 10.477], [2.186, 3.201, 13.806], [7.81, 8.662, 6.736], [7.625, 8.585, 8.37], [8.345, 7.122, 10.382], [2.582, 8.041, 12.107], [6.657, 9.283, 9.529], [8.011, 5.58, 8.163], [2.859, 3.557, 5.702], [8.404, 7.239, 6.208], [9.18, 7.931, 11.528], [5.014, 1.647, 7.178], [8.205, 8.346, 12.78], [0.062, 3.009, 11.423], [6.356, 9.006, 6.104], [0.539, 3.223, 7.9], [4.599, 8.04, 7.903], [6.748, 1.406, 11.044], [8.941, 4.598, 10.297], [6.05, 5.884, 11.936], [5.016, 5.669, 5.854], [3.93, 6.607, 8.33], [9.728, 9.297, 10.789], [1.267, 7.399, 9.216], [1.859, 7.625, 13.566], [9.648, 1.973, 6.171], [4.716, 5.544, 7.432], [0.934, 0.71, 10.487], [10.43, 6.488, 8.887], [6.643, 5.344, 5.77], [5.637, 10.237, 8.693], [2.336, 6.854, 8.087], [2.965, 3.714, 7.314], [6.07, 1.26, 8.325], [7.997, 2.362, 11.534], [5.189, 6.885, 11.053], [10.417, 3.417, 6.381], [4.815, 8.59, 6.374], [2.232, 7.564, 15.22], [9.85, 0.458, 8.414], [3.801, 7.099, 15.323], [6.881, 7.088, 14.866], [2.233, 2.198, 12.425], [1.941, 7.395, 10.735], [3.967, 4.629, 5.107], [7.546, 1.38, 7.678], [0.984, 8.976, 8.979], [8.202, 7.873, 14.327], [3.644, 0.997, 6.589], [3.87, 9.921, 6.159], [9.304, 4.615, 6.15], [3.135, 2.266, 14.765], [1.226, 3.705, 5.398], [8.952, 5.961, 9.43], [9.054, 3.608, 11.544], [8.76, 9.914, 6.332], [3.258, 1.998, 5.342], [0.056, 10.12, 9.645], [8.442, 9.124, 15.343], [6.075, 2.104, 9.708], [10.271, 6.912, 12.072], [1.412, 6.208, 15.63], [2.073, 2.758, 8.266], [1.965, 2.483, 20.157], [3.241, 9.075, 22.071], [5.32, 2.198, 15.718], [9.376, 6.815, 14.785], [1.489, 7.961, 22.357], [1.484, 7.839, 20.168], [6.738, 3.794, 18.993], [3.254, 8.53, 18.453], [6.849, 6.895, 18.366], [1.213, 10.406, 19.87], [4.617, 2.46, 20.114], [7.92, 1.666, 17.925], [1.266, 9.043, 18.199], [3.105, 0.796, 19.843], [5.12, 10.445, 19.55], [10.24, 0.048, 23.459], [8.488, 4.145, 23.886], [4.987, 4.145, 23.893], [5.199, 7.782, 20.258], [8.491, 1.34, 23.834], [1.491, 9.399, 23.883], [4.68, 5.198, 20.112], [10.424, 7.403, 18.055], [2.626, 0.464, 17.819], [10.239, 9.075, 22.07], [8.488, 9.397, 23.885], [4.989, 6.588, 23.836], [3.241, 5.295, 23.462], [10.236, 1.298, 21.875], [3.241, 0.044, 23.462], [1.486, 6.589, 23.828], [5.298, 1.624, 17.56], [1.485, 1.341, 23.832], [9.835, 0.87, 19.687], [8.728, 3.498, 18.397], [8.547, 2.481, 20.282], [6.739, 0.046, 23.462], [3.242, 3.825, 22.071], [8.488, 2.71, 22.36], [8.871, 5.292, 19.34], [6.735, 3.826, 22.072], [3.241, 1.298, 21.88], [4.99, 9.396, 23.889], [8.408, 0.224, 16.52], [6.734, 6.549, 21.88], [7.964, 0.007, 19.9], [6.737, 9.077, 22.07], [8.804, 4.448, 16.592], [10.239, 6.548, 21.875], [8.488, 7.961, 22.359], [6.738, 5.294, 23.464], [3.379, 6.931, 19.678], [10.441, 2.403, 18.411], [10.474, 6.408, 19.824], [9.867, 1.338, 15.698], [6.875, 8.843, 19.484], [1.492, 4.147, 23.885], [3.24, 6.548, 21.878], [4.993, 1.339, 23.838], [6.839, 9.54, 17.585], [8.49, 6.586, 23.829], [3.147, 3.962, 19.357], [6.604, 5.632, 19.863], [10.24, 3.823, 22.07], [4.989, 7.958, 22.36], [1.491, 2.71, 22.358], [10.24, 5.295, 23.458], [1.847, 8.843, 16.134], [6.454, 1.611, 19.415], [0.748, 3.375, 14.571], [4.988, 2.708, 22.362], [6.738, 1.3, 21.878], [1.633, 5.264, 19.864], [5.248, 6.009, 13.942], [2.707, 3.35, 17.48], [0.371, 5.764, 13.677], [5.648, 1.256, 12.2], [5.095, 4.225, 15.369], [8.573, 6.648, 16.915], [3.164, 5.009, 16.178], [2.79, 9.613, 12.163], [4.728, 0.3, 15.179], [3.427, 5.772, 18.079], [8.471, 7.81, 20.279], [3.891, 0.606, 13.156], [10.026, 10.232, 17.871], [2.699, 4.708, 13.615], [7.221, 1.76, 15.326], [4.593, 9.874, 17.181], [9.057, 4.299, 13.014], [8.929, 3.087, 14.847], [1.291, 1.832, 16.716]]}, "structure_after_r2SCAN": {"cell_angstrom": [10.5, 10.5, 29.0], "elements": "O Si O Si O O O Si O O Si Si O O Si Si O Si O Si O O O O O O Si O O Si Si O Si O O O O O O O O O Si O Si Si Si Si O O O O O O O O Si Si O O O O Si Si O O Si O O O O Si O O Hf O Hf O O O O O O O Hf Hf O Hf O O O O O O O O O O O Hf O Hf O O O Hf Hf O Hf O Hf O O O O Hf O O O O O Hf Hf Hf O Hf O Hf O O O O O Hf Hf O Hf Hf Hf O Hf O Hf O O Dy O Lu O O Dy Lu O O O O Dy O O O Dy O Dy Dy", "tags": "10011010111001110001011000111001110010000001100101111000100010110011111012112111111111122212211122222221211122212221212122211111222121122221112211111111111111111111", "positions_angstrom": [[7.318, 10.427, 10.521], [8.084, 5.656, 6.535], [2.458, 1.23, 7.731], [1.349, 2.12, 10.957], [4.339, 6.209, 9.827], [4.621, 7.228, 5.44], [2.272, 2.867, 9.854], [8.967, 0.831, 7.119], [4.128, 7.27, 12.19], [5.892, 8.224, 10.461], [2.225, 3.073, 13.686], [7.81, 8.662, 6.736], [7.625, 8.585, 8.37], [8.31, 7.072, 10.34], [2.624, 7.941, 12.018], [6.657, 9.281, 9.521], [8.011, 5.58, 8.163], [2.859, 3.557, 5.702], [8.404, 7.239, 6.208], [9.172, 7.879, 11.459], [5.014, 1.647, 7.178], [8.176, 8.252, 12.697], [0.1, 2.99, 11.398], [6.356, 9.006, 6.104], [0.539, 3.223, 7.9], [4.599, 8.04, 7.903], [6.766, 1.404, 11.026], [8.989, 4.534, 10.199], [6.106, 5.81, 11.842], [5.016, 5.669, 5.854], [3.93, 6.607, 8.33], [9.687, 9.268, 10.748], [1.264, 7.392, 9.195], [1.877, 7.5, 13.435], [9.648, 1.973, 6.171], [4.716, 5.544, 7.432], [0.919, 0.677, 10.459], [10.43, 6.488, 8.887], [6.643, 5.344, 5.77], [5.637, 10.237, 8.693], [2.336, 6.854, 8.087], [2.965, 3.714, 7.314], [6.07, 1.26, 8.325], [8.042, 2.328, 11.511], [5.24, 6.841, 11.008], [10.417, 3.417, 6.381], [4.815, 8.59, 6.374], [2.26, 7.419, 15.07], [9.85, 0.458, 8.414], [3.829, 6.979, 15.184], [6.919, 6.87, 14.757], [2.262, 2.075, 12.33], [1.967, 7.294, 10.676], [3.967, 4.629, 5.107], [7.546, 1.38, 7.678], [0.984, 8.976, 8.979], [8.212, 7.688, 14.207], [3.644, 0.997, 6.589], [3.87, 9.921, 6.159], [9.304, 4.615, 6.15], [3.159, 2.118, 14.639], [1.226, 3.705, 5.398], [8.968, 5.937, 9.407], [9.085, 3.581, 11.463], [8.76, 9.914, 6.332], [3.258, 1.998, 5.342], [0.033, 10.097, 9.628], [8.456, 8.898, 15.247], [6.089, 2.111, 9.702], [10.28, 6.863, 11.955], [1.444, 6.062, 15.471], [2.073, 2.758, 8.266], [1.909, 2.311, 19.905], [3.198, 8.896, 21.788], [5.338, 2.014, 15.484], [9.407, 6.655, 14.627], [1.445, 7.782, 22.073], [1.428, 7.675, 19.902], [6.716, 3.621, 18.74], [3.213, 8.38, 18.224], [6.765, 6.724, 18.096], [1.188, 10.243, 19.619], [4.576, 2.289, 19.846], [7.902, 1.486, 17.688], [1.219, 8.881, 17.957], [3.078, 0.615, 19.571], [5.086, 10.272, 19.296], [10.196, -0.131, 23.176], [8.445, 3.966, 23.602], [4.944, 3.966, 23.61], [5.155, 7.611, 19.991], [8.447, 1.16, 23.551], [1.448, 9.22, 23.6], [4.644, 5.026, 19.872], [10.391, 7.265, 17.792], [2.621, 0.314, 17.567], [10.195, 8.896, 21.787], [8.444, 9.218, 23.602], [4.945, 6.409, 23.553], [3.197, 5.116, 23.178], [10.193, 1.119, 21.592], [3.198, -0.135, 23.179], [1.443, 6.41, 23.545], [5.289, 1.446, 17.312], [1.442, 1.162, 23.549], [9.808, 0.719, 19.421], [8.695, 3.322, 18.114], [8.526, 2.327, 20.011], [6.696, -0.133, 23.178], [3.198, 3.646, 21.787], [8.444, 2.53, 22.076], [8.857, 5.174, 18.923], [6.692, 3.647, 21.789], [3.197, 1.119, 21.596], [4.946, 9.217, 23.606], [8.404, 0.068, 16.282], [6.69, 6.37, 21.596], [7.948, -0.168, 19.641], [6.693, 8.898, 21.786], [8.744, 4.228, 16.298], [10.195, 6.368, 21.592], [8.444, 7.782, 22.076], [6.694, 5.115, 23.18], [3.339, 6.77, 19.416], [10.41, 2.251, 18.132], [10.437, 6.256, 19.546], [9.871, 1.134, 15.418], [6.826, 8.679, 19.217], [1.448, 3.968, 23.602], [3.197, 6.369, 21.595], [4.949, 1.16, 23.555], [6.784, 9.4, 17.347], [8.447, 6.407, 23.546], [3.099, 3.794, 19.131], [6.547, 5.456, 19.587], [10.197, 3.644, 21.787], [4.946, 7.779, 22.077], [1.447, 2.53, 22.075], [10.197, 5.116, 23.175], [1.847, 8.72, 15.927], [6.424, 1.434, 19.153], [0.789, 3.231, 14.442], [4.945, 2.529, 22.079], [6.694, 1.121, 21.595], [1.587, 5.11, 19.598], [5.261, 5.852, 13.826], [2.66, 3.19, 17.266], [0.39, 5.647, 13.523], [5.68, 1.286, 12.196], [5.124, 4.042, 15.179], [8.537, 6.424, 16.728], [3.167, 4.81, 15.968], [2.788, 9.514, 12.01], [4.73, 0.113, 14.952], [3.428, 5.604, 17.845], [8.427, 7.614, 19.996], [3.894, 0.492, 12.992], [10.02, 10.098, 17.623], [2.766, 4.566, 13.485], [7.237, 1.553, 15.104], [4.557, 9.69, 16.932], [9.082, 4.298, 12.908], [8.929, 2.882, 14.596], [1.27, 1.66, 16.478]]}, "notes_on_the_results": {"known_limit": "Where our DFT code holds a lanthanide's 4f shell in the core, it uses pslibrary's PAW files with an added f projector. That projector was set by agreement with VASP, so a repeat in VASP isn't wholly independent. "}, "run_times": ["melt and quench of 2 cells with the learned potential PET-MAD, 64 runs (164 atoms): 1,991 to 6,834 s each on 4 vCPUs (AMD EPYC, Intel Xeon).", "r²SCAN relaxation in our DFT code, 128 runs (164 atoms): 151 to 884 s each on 16 vCPUs (AMD EPYC, Intel Xeon).", "HSE06 single point in our DFT code, 4 runs (164 atoms): 485 to 964 s each on 16 vCPUs (AMD EPYC, Intel Xeon)."]}